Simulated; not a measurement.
{"formula": "Sc3As2Te", "space_group": "P6_3/mmc", "property": "surface energy and work function", "of": {"face": "(0 0 0 1)", "termination": "half a plane of Te, with Sc at 1.93 Å beneath it as cut"}, "method": {"name": "r²SCAN on a slab", "program": "dft", "known_error": "In our r²SCAN tests, work functions were 0.2 eV too low on average and up to 0.7 (37 faces of 16 crystals), and five elements' mean surface energies within 21% of measurement; compounds' are untested."}, "notes": ["The surface stress is rough: in our test on one face of a metal, it went from 0.8 to 1.9 N/m with the mesh and the thickness.", "The cut leaves half of one plane on each side, and a face that ends in a whole plane can have very different values.", "The cut breaks 22.2 Sc–Te (2.99 Å) bonds per nm², for the two new faces together.", "The slab is bare and stoichiometric. A learned potential (PET-OMat) chose its cut and starting positions, from which r²SCAN relaxed it. A reconstruction may have been missed, and no other thickness was tried.", "The values leave out spin–orbit coupling."], "structure": {"cell": {"a": 3.955, "c": 19.525}, "sites": [["Sc", "2a", 0, 0, 0], ["Sc", "4f", "1/3", "2/3", 0.1514], ["As", "4f", "1/3", "2/3", 0.5795], ["Te", "2b", 0, 0, 0.25]], "relaxed_in": "r²SCAN", "starting_structure": "a guess, made by putting other elements into another crystal's structure, and relaxing or resizing it with learned potentials", "slab": {"atoms": 24, "thickness_A": 19.5, "surface_cell": {"a": 3.95, "b": 6.85, "gamma": 90.0}}}, "values": {"surface_energy_J_per_m2": 1.0, "work_function_eV": 4.57, "tensile_surface_stress_averaged_over_directions_N_per_m": 0.2, "outer_atoms_move_out_from_slab_middle_A": {"Te": -0.02}}, "ground_state": {"method": "r²SCAN", "program": "dft", "energy_above_hull_meV_per_atom": 0, "magnetic_order": "none"}, "run_times": {"this_property": ["The learned potential PET-OMat, first guess at the structure, which DFT may not use (12 atoms): 8 s on 4 vCPUs (Intel Xeon).", "The learned potential PET-OMat, screening and relaxations of candidate slabs, 3 runs (at most 112 atoms): from 29 s (1 face) to 3.5 min (15 faces) on 16 vCPUs (AMD EPYC), summing to 5.5 min.", "r²SCAN relaxation in a fixed cell, 4 runs (cell with vacuum): from 45 s (24 atoms, 60 k-points, 4 steps) to 3.6 min (48 atoms, 20 k-points, 6 steps) on 16 vCPUs (AMD EPYC), summing to 8.0 min.", "r²SCAN single point, 7 runs: from 34 s (12 atoms, 798 k-points) to 2.5 min (48 atoms, 42 k-points, cell with vacuum) on 16 vCPUs (AMD EPYC), summing to 8.2 min.", "Together these used 5.8 vCPU-hours.", "These runs were for 4 cuts of its faces together."]}}